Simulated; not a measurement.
{"formula": "Mg3Zn4Ga2", "space_group": "C2/m", "property": "orbital make-up of the electronic states", "method": {"name": "r²SCAN, with Löwdin's projections of the states", "program": "our DFT code", "known_error": "In our tests on 61 crystals, our DFT code and VASP agreed within 0.05 eV on a centre and 1 point on a share nine times in ten, but another choice of orbitals often changes a share by 10 to 60% of itself, and typically moves a centre by 0.1 eV, or by 0.3 for an early metal's d and 0.7 for a metal's p."}, "notes": ["Our DFT code projects the states on free atoms' orbitals, made orthogonal by Löwdin's method, and our own script averages over energy, so counts and shares are approximate.", "A shell's centre is the mean energy of the middle 80% of its filled states, over all its element's atoms, and its marks are the means around their 10% and 90% points. Its count includes its share of the bonds, so a formally empty shell has one too.", "In our tests against measurement (in arXiv:1505.05245 and arXiv:2007.11150), r²SCAN put the d states of Zn and Cd 1.6 to 3.2 eV too high.", "Energies are from the Fermi level, and states are counted down to −17 eV. A shell may have gaps between its marks, so its centre is a mean and needn't be a level. Weight in a distant band can pull a mark far out, and the centre too.", "Densities of states are of both spins, and are converged to about 5%, except beside narrow peaks and in dips. Those at the Fermi level are averaged over about 0.1 eV, so beside a steep edge they take in its tail."], "caution": "Some of these results are doubtful; see the notes after them.", "structure": {"cell": {"a": 9.643, "b": 4.294, "c": 8.284, "beta": 115.96}, "sites": [["Mg", "2a", 0, 0, 0], ["Mg", "4i", 0.3359, 0, 0.3253], ["Zn", "4i", 0.0777, 0, 0.4129], ["Zn", "4i", 0.2965, 0, 0.9661], ["Ga", "4i", 0.3898, 0, 0.7258]], "relaxed_in": "r²SCAN", "starting_structure": "a calculated one from the Alexandria database"}, "values": {"filled_shells": {"Zn 3d": {"electrons_per_atom": 10.0, "centre_eV": -7.82, "lower_mark_eV": -8.2, "upper_mark_eV": -7.4}, "Ga 4s": {"electrons_per_atom": 1.6, "centre_eV": -6.75, "lower_mark_eV": -9.4, "upper_mark_eV": -2.5}, "Ga 4p": {"electrons_per_atom": 3.7, "centre_eV": -3.1, "lower_mark_eV": -7.0, "upper_mark_eV": -0.7}}, "states_at_the_fermi_level_per_eV_per_atom": 0.28, "mean_states_per_eV_per_atom_in_ranges_from_the_fermi_level": {"−1.5 to 0 eV": 0.29, "−0.3 to 0 eV": 0.27, "0 to 0.3 eV": 0.28, "0 to 1.5 eV": 0.29}, "shares_at_the_fermi_level_percent": {"Ga 4p": 42, "Ga 4s": 3, "Zn 3d": 1, "the rest": 54}, "states_at_the_fermi_level_per_eV_per_atom_of_its_element": {"Zn 3d": 0.008, "Ga 4s": 0.037, "Ga 4p": 0.52}}, "ground_state": {"method": "r²SCAN", "program": "our DFT code", "energy_above_hull_meV_per_atom": 52, "magnetic_order": "none"}, "notes_on_the_results": {"notes": ["Within 1.5 eV of the Fermi level the density of states, per eV and atom and averaged over about 0.1 eV, is highest (0.31) at the upper end of that range. Within 1.5 eV of the Fermi level it is lowest (0.27) at −0.05 eV.", "The rest of the states lies in shells that aren't named, such as most elements' outer s, or in no orbital, as between the atoms. At the Fermi level it is so large that the named shells are a poor description. Most metals' empty p shells aren't projected on, so their neighbours' counts and shares take in part of that weight."]}, "run_times": {"this_property": ["Our DFT code, r²SCAN single point with density of states (9 atoms, 9×9×9 k-mesh, 17×17×17 k-mesh for the density of states): 62 s on 16 vCPUs (AMD EPYC)."]}}